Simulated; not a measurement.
{"formula": "La2Mg3Pd2", "space_group": "C2/m", "property": "optical response and colour of a metal", "method": {"name": "r²SCAN", "program": "dft", "known_error": "In our tests on 21 metals, its reflectance near 633 nm missed the measured one by 4 percentage points in the median, but by 19 to 28 in copper, TiN and AuAl₂, and in an earlier test by 38 in VN."}, "notes": ["The spectrum is that of independent particles, without local fields or spin–orbit coupling. The free electrons' damping isn't calculated, but taken as 0.1 eV. The transitions between bands are smeared by 0.1 eV, and their lifetimes, which would smooth peaks and dips, are left out.", "A reflectance is a flat surface's at normal incidence, and the colour is that of its mirror reflection in daylight. They and ε are means over polarisations. The film is free-standing and has that mean ε, and the sunlight is AM1.5G. The sphere is far smaller than the wavelength, and a value for a range is a mean over photon energy.", "r²SCAN misplaces the f levels of La, so the transitions from or to them are unreliable.", "The lowest plasmon is taken as the first energy at which ε₁ rises through zero with an ε₂ under 2, or under 5 if that zero is sharp. The strongest peak of energy loss can lie far higher. Over 8 eV ε₁ often grazes zero, so the plasmon can be many eV wide, and another zero could have counted. Its energy hasn't been tested against measurement."], "values": {"unscreened_plasma_energy_of_free_electrons_eV": 3.41, "least_unscreened_plasma_energy_over_polarisations_eV": 2.52, "polarisation_of_plasmon_and_onset": "in the direction in which the crystal conducts best", "lowest_plasmon_eV": 10.7, "interband_onset_eV": null, "reflectance_percent": {"450 nm": 52, "550 nm": 62, "633 nm": 64, "650 nm": 64}, "permittivity_at_633_nm": {"ε1": -8.1, "ε2": 19}, "interband_ε2": {"0.5 eV": 53, "0.75 eV": 44, "1 eV": 35, "1.25 eV": 32, "1.5 eV": 27, "2 eV": 18, "3 eV": 7.8, "5 eV": 6.4}, "plasmonic_quality_−ε1/ε2_at_633_nm": 0.43, "colour_CIELAB": {"L*": 83, "a*": -2, "b*": 8, "C*": 8}, "sunlight_absorbed_by_an_opaque_piece_percent": 38, "daylight_through_a_10_nm_film_percent": 28, "width_of_hyperbolic_range_eV": 0.0, "absorption_of_a_small_sphere_in_water_um2_per_um3": {"400 to 700 nm": 24, "700 to 1350 nm": 4.7}, "mean_interband_ε2_from_800_to_2500_nm": 37}, "structure": {"cell": {"a": 10.559, "b": 4.372, "c": 7.905, "beta": 113.47}, "sites": [["La", "4i", 0.3585, 0, 0.2208], ["Mg", "2a", 0, 0, 0], ["Mg", "4i", 0.1371, 0, 0.4377], ["Pd", "4i", 0.3581, 0, 0.7914]], "relaxed_in": "r²SCAN", "starting_structure": "a calculated one from the Alexandria database"}, "ground_state": {"method": "r²SCAN", "program": "dft", "energy_above_hull_meV_per_atom": 29, "magnetic_order": "none"}, "notes_on_the_results": {"notes": ["The free electrons' plasma energy is 3.41 eV (4.2 along b, 3.4 at 11° from c and 2.5 at 35° from a). The plasmon is given for light polarised in the direction in which the crystal conducts best. That polarisation's ε₁ first rises through zero at 4.79 eV, but with an ε₂ of 5.9 that is too damped to count as a plasmon. The lowest zero that is sharp, or has little loss, is the plasmon at 10.70 eV.", "For light polarised in the direction in which the crystal conducts best, the ε₂ of the transitions between bands is already over 1 at 0.3 eV, the lowest energy that is looked at, so no onset is given. A clear window, in which it stays under 1 just above the plasmon, is looked for only where the plasmon lies under 5 eV.", "At 633 nm, depending on the polarisation, the reflectance runs from 62 to 68%, a contrast of 6 points.", "The absorption of a small sphere of it in water has no strong, clear peak between 0.5 and 5 eV, but rises to 75 μm² per μm³ by 5 eV. The sphere's plasmon needs ε₁ near −3.5 and a small ε₂.", "From 0.41 eV to 1.84 eV, ε₁ is negative for one polarisation and positive for another, and that is the widest of several such stretches. But to count as hyperbolic it has to be larger in size than ε₂ in both, and no such range is 0.05 eV wide. Within that stretch it comes nearest at 1.04 eV, where ε is −22 + 40i along b and 16 + 33i perpendicular to the bc plane."]}, "run_times": {"this_property": ["r²SCAN single point with independent-particle optics (7 atoms, 400 k-points, 200-point k-mesh for the optics, 127 bands, k·p interpolation between the k-points): 1.8 min on 4 vCPUs (AMD EPYC)."]}}